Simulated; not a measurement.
{"title": "A matched pair for the selective deposition of Mo: MoCl₅, with IiPr as the inhibitor, on W(110) and on Si₃N₄", "precursor": "MoCl₅ [molybdenum pentachloride]", "inhibitor": "IiPr [1,3-diisopropylimidazol-2-ylidene]", "series": ["Selective deposition: MoCl₅ [molybdenum pentachloride], after each inhibitor, on two surfaces. The first is bare W(110), and the second is amorphous Si₃N₄ with 4.3 NH₂ and 4.3 NH per nm²"], "method": "Plane-wave PAW DFT, on periodic slabs. Learned potentials quenched any glass and proposed the poses and paths, and r²SCAN+rVV10 refined the lowest, so it gives the structures, bond lengths and charges. The other functionals' energies are single points on those structures, with hybrids only where the slab has a gap. A lower pose or path may exist, and only a few sorts of first reaction were searched. On a layer those were up to three sorts at what is left of the surface, and one attack on the inhibitor.", "known_errors": "Such calculations failed our test of whether they predict a measured selectivity. A kinetic rule, which we fixed beforehand, turned their energies into a call of growth on one surface, on the other, or with no selectivity. It was right for 22 of 50 published cases (44%), where always saying “no selectivity” is right for 25. Of the 25 selective cases it got 6 and had 3 backwards, and it called 9 of the other 25 selective. Where all the functionals agreed it was right for 19 of 38. On 24 further cases it got 11, as does that same guess. This tests the slabs, the energies and that rule together, and says nothing of any one energy's accuracy. The simpler comparisons of rates that are given here weren't tested themselves, and neither they nor the methods' agreement should be read as a forecast of whether or where a film grows. Each surface is one small, ideal patch, which is taken to stay as it is. A rate is that of the most reactive site that was found, however scarce, so a face with few such sites can seem as reactive as one with many. Steps, grain boundaries, dirt, later reactions, the precursor's decomposition in the gas and the growth of nuclei are left out, so a ratio of first steps' rates isn't a film's selectivity. This method's transition states missed our check against measurements: r²SCAN+rVV10 put 18 of 19, mostly of small molecules on silicon and metals, lower against the gas than experiments do, and was off by 0.38 eV on average (76% of their mean size, or 3.7 decades in a rate at 250 °C), and rev-vdW-DF2 by 0.30 eV (59%). A second check judged r²SCAN+rVV10's mean errors by pass marks that we fixed beforehand. Its measurements are mostly of small molecules, and its desorptions mostly of weakly bound ones, near 200 K. The 55 free-energy barriers to desorption from metals were 22% off, mostly too high, which passes, but is no better than guessing one value for all (rev-vdW-DF2 was 30% off, mostly too low, and misses). Without Au and Ag r²SCAN+rVV10's error is 32%, which would miss. The 31 on bare oxides and graphite were 18% off, which passes (rev-vdW-DF2 was 29% off, and misses). The 20 prefactors of desorption were 1.5 decades off, mostly too high, which only just passes, but is no better than guessing one value for all. The 16 free-energy barriers to a first reaction on metals were 26% off, mostly too low, which misses (rev-vdW-DF2 was 26% off, mostly too low, and misses). The 14 free-energy barriers to a layer's decomposition on metals were 51% off, mostly too high, which misses, and is no better than guessing one value for all (rev-vdW-DF2 was 50% off, and misses). The worst was four times too high, in a perfect layer that left its fragments no free site, and 3 more layers gave no value. The 10 chances that a precursor reacts at a collision were 4.2 decades off, too high in 8, which misses, and is no better than guessing one value for all (rev-vdW-DF2 was 4.0 decades off, too high in 8, and misses). About half of those references are our estimates from the dose that saturates a face, whereas the calculation is for its best site. The 12 chances that H₂ or CH₄ reacts at a collision with a metal were 1.6 decades off, too high in 12, which passes (rev-vdW-DF2 was 1.0 decades off, too high in 10, and passes). The 43 full layers' densities were 27% off, which misses. On metals the outcome was right for 42 of 43 molecules that react on heating, and 18 of 27 that leave whole, which misses. Another 5 of its slowest cases hadn't ended. No rate was checked for a precursor of Mo, Ru or Hf, on a native oxide, or for any precursor on a layer. The Si₃N₄ slab isn't in its lowest form. The values here count from the slab as it was prepared, unless they say otherwise.", "definitions": "Energies are electronic ones, in eV, with no zero-point term. A binding energy, a top and a reaction energy count from the surface and the molecule apart, and are negative where they lie lower. A reaction's top is its highest saddle, or what stands in for one, and its products may lie higher still. Its barrier is that top above the whole molecule's bound state, as it's given. No barrier was searched between that state and the gas or a path's start, so the desorption barrier is taken as the binding's size. A reaction's values are those of the site where its path was followed, and its product may lie lower at another. A table of the fastest reaction's rates takes each method's own fastest at each temperature. But on a layer each reaction's way in from the gas was followed too, and gives the top where it's the harder step. A star marks what is bound to the surface, and ·H a molecule or ligand that has taken up a hydrogen.", "rates": {"about": "Rates are by transition-state theory, from each named method's energies on r²SCAN+rVV10's structures, with a value for each temperature. The spread is the range of the methods' logarithms. rev-vdW-DF2 and optB88-vdW are close kin, so their agreement shows little. Gases are ideal, with their translation, rigid rotation, symmetry number and spin. Calculated vibrations are r²SCAN+rVV10's harmonic ones, of the whole molecule and of the surface's light atoms that it engages. A small imaginary one counts as real, and any under 50 cm⁻¹ is raised to that. Vibrations from the clean face are r²SCAN+rVV10's harmonic ones for the same sort of state without the inhibitor, so they leave out any entropy that crowding takes. Estimated vibrations come from a rule of ours, which turns a gas's rigid motions into soft vibrations and is fitted to calculated ones, so their prefactors are only typical ones. On 919 calculated states, most of them outside that fit, it misses the free energy's thermal part by 12% on average (about 13-fold in a rate at 280 °C), and by far more with bulky ligands, so it's shifted to match a like calculated state where there is one. Every site is taken to cover 0.2 nm², to match the calculated one, to ignore its neighbours and to trap each molecule that strikes it while it's empty. Desorption follows from that by detailed balance. “At once” marks a constant over kT/h, about 10¹³ s⁻¹, where this theory fails and no spread is given. A reaction's rate is how fast an unreacted site is converted for good, if that were its only reaction. A product can fall back until its by-product leaves, or until a further step uses it up, which is assumed to take a second. Only the time that a site spends unreacted is counted, so a rate can exceed that step's. An H atom that splits off an arriving molecule on a metal is assumed not to return. The rate includes the wait for a molecule, so it can't exceed the collisions, and methods that all reach that limit may still differ on the barrier. Tunnelling, other conformers and a weakly bound molecule's free gliding are left out, so the spread isn't the whole error. These are single steps on an ideal face, and not rates of growth.", "celsius": [250, 400, 550], "pressures_Pa": {"inhibitor": 100}}, "surfaces": {"W(110)": {"is": "bare W(110)", "work_function_eV": {"r²SCAN+rVV10": 4.99}}, "Si₃N₄": {"is": "amorphous Si₃N₄ with 4.3 NH₂ and 4.3 NH per nm²", "note": "This is one patch of 1.2 nm² of one glass, whose sites differ from each other and from other patches'. Its top has tetrahedra that share an edge, which may be unusually reactive.", "slab's_band_edges_from_the_vacuum_eV": {"r²SCAN+rVV10": {"highest_filled": -4.53, "lowest_empty": -0.76}, "HSE06-D3(BJ)": {"highest_filled": -5.15, "lowest_empty": -0.75}}}}, "precursor_on_the_clean_surfaces": {"W(110)": {"cell": "1.13 nm², 64 atoms before the gas, 3×3 k-points and 510 eV", "doubts": ["Some of these results are doubtful; see the notes after them."], "whole_molecule": {"held_by": "4 bonds between its Mo and the face's W and 6 bonds between its Cl and the face's W", "shortest_distances_Å": {"its Mo to the face's W": 2.74, "its Cl to the face's W": 2.42}, "its_most_stretched_bond": "Mo–Cl, by 18%", "bader_charge_of_the_bound_molecule_e": -1.73, "binding_energy_eV": {"r²SCAN+rVV10": -6.79, "rev-vdW-DF2": -6.19, "optB88-vdW": -6.05, "spread": "0.74 eV (11%)"}, "vibrations": "calculated", "desorption": {"log10_prefactor_per_second_at_400_C": 18.0, "log10_rate_constant_per_second": {"r²SCAN+rVV10": [-46.1, -31.8, -22.7], "rev-vdW-DF2": [-40.3, -27.3, -19.1], "optB88-vdW": [-39.0, -26.3, -18.2], "spread": [7.1, 5.5, 4.5]}}}, "fastest_reaction_by_r²SCAN+rVV10_at_400_C": {"equation": "MoCl₅ → MoCl₄* + Cl*", "doubts": ["Some of these results are doubtful; see the notes after them."], "sort": "scission of its Mo–Cl bond", "lengths_at_its_top_Å": {"Mo–Cl, parting": 2.69}, "bader_charge_of_the_gas's_atoms_at_its_end_e": -1.92, "vibrations": "calculated", "log10_prefactor_per_second_at_400_C": 12.5, "notes_on_the_results": {"doubts": ["By r²SCAN+rVV10 at 400 °C its product mostly falls back, so its rate rests on the assumed further step, and would be higher if that is quicker, as when its parts move apart on the metal or one of them desorbs."]}}, "notes_on_the_results": {"doubts": ["The search for poses also met a reacted state (MoCl₅ → MoCl₃* + Cl* + Cl*) at about -7.4 eV in r²SCAN+rVV10, below the bound molecule and every product on the surface that is given. No path to it is given, so the molecule may be held more firmly than these values and rates suggest."]}}, "Si₃N₄": {"cell": "1.16 nm², 105 atoms before the gas, 1×1 k-points and 510 eV", "doubts": ["Some of these results are doubtful; see the notes after them."], "whole_molecule": {"held_by": "1 bond between its Mo and the face's N and 2 hydrogen bonds between its Cl and the face's H", "shortest_distances_Å": {"its Mo to the face's N": 1.88, "its Cl to the face's H": 2.08}, "its_most_stretched_bond": "Mo–Cl, by 10%", "bader_charge_of_the_bound_molecule_e": -0.68, "binding_energy_eV": {"r²SCAN+rVV10": -2.49, "rev-vdW-DF2": -2.27, "optB88-vdW": -2.47, "HSE06-D3(BJ)": -2.83, "spread": "0.56 eV (22%)"}, "vibrations": "calculated", "desorption": {"log10_prefactor_per_second_at_400_C": 18.3, "log10_rate_constant_per_second": {"r²SCAN+rVV10": [-4.3, 0.8, 3.9], "rev-vdW-DF2": [-2.2, 2.4, 5.2], "optB88-vdW": [-4.1, 0.9, 4.1], "HSE06-D3(BJ)": [-7.5, -1.8]}}}, "fastest_reaction_by_r²SCAN+rVV10_at_400_C": {"equation": "N–H* + MoCl₅ → N–MoCl₄* + HCl", "sort": "exchange of its Cl with the face's N–H", "lengths_at_its_top_Å": {"N–H, parting": 3.25, "Mo–Cl, parting": 3.53, "Mo–N, forming": 1.92}, "vibrations": "calculated", "log10_prefactor_per_second_at_400_C": 12.4, "notes_on_the_results": {"doubts": ["At its path's end the HCl has given its proton to another atom, so its desorption energy includes its forming again."]}}, "other_reactions": [{"equation": "MoCl₅ → MoCl₅*, with new covalent bonds", "notes_on_the_results": {"doubts": ["At 400 °C its product mostly falls back."]}}], "notes_on_the_results": {"doubts": ["One of the face's protons moved to, or well towards, another atom under the bound molecule. The binding includes that, and no barrier to it was searched for."]}}}, "inhibitor_on_the_clean_surfaces": {"W(110)": {"cell": "1.13 nm², 64 atoms before the gas, 3×3 k-points and 510 eV", "whole_molecule": {"held_by": "7 bonds between its C and the face's W and 2 bonds between its N and the face's W", "shortest_distances_Å": {"its C to the face's W": 2.13, "its N to the face's W": 2.12}, "its_most_stretched_bond": "C–N, by 8%", "bader_charge_of_the_bound_molecule_e": -1.22, "binding_energy_eV": {"r²SCAN+rVV10": -4.06, "rev-vdW-DF2": -3.54, "optB88-vdW": -3.38, "spread": "0.68 eV (17%)"}, "vibrations": "calculated", "desorption": {"log10_prefactor_per_second_at_400_C": 19.6, "log10_rate_constant_per_second": {"r²SCAN+rVV10": [-19.2, -10.5, -5.1], "rev-vdW-DF2": [-14.2, -6.6], "optB88-vdW": [-12.7, -5.4, -0.9]}}}, "fastest_reaction_by_r²SCAN+rVV10_at_400_C": {"equation": "IiPr → C₉H₁₅N₂* + H*, by C–H scission", "doubts": ["Some of these results are doubtful; see the notes after them."], "sort": "scission of one of its C–H bonds", "lengths_at_its_top_Å": {"C–H, parting": 1.46}, "bader_charge_of_the_gas's_atoms_at_its_end_e": -2.03, "reaction_energy_eV": {"r²SCAN+rVV10": -4.52, "rev-vdW-DF2": -3.93, "optB88-vdW": -3.73, "spread": "0.79 eV (17%)"}, "vibrations": "calculated", "log10_prefactor_per_second_at_400_C": 12.7, "notes_on_the_results": {"doubts": ["By r²SCAN+rVV10 at 400 °C its H could return within a second, so its rate holds only if that H is carried off."]}}}, "Si₃N₄": {"cell": "2.33 nm², 210 atoms before the gas, 1×1 k-points and 510 eV", "whole_molecule": {"held_by": "2 hydrogen bonds between its C and the face's H", "shortest_distances_Å": {"its C to the face's H": 2.12}, "bader_charge_of_the_bound_molecule_e": 0.03, "binding_energy_eV": {"r²SCAN+rVV10": -1.09, "rev-vdW-DF2": -1.04, "optB88-vdW": -1.28, "HSE06-D3(BJ)": -1.21, "ωB97M-V": -1.16, "spread": "0.24 eV (22%)"}, "vibrations": "calculated", "desorption": {"log10_prefactor_per_second_at_400_C": 17.3, "log10_rate_constant_per_second": {"r²SCAN+rVV10": [8.2, 10.3, 11.5], "rev-vdW-DF2": [8.7, 10.6, 11.8], "optB88-vdW": [6.3, 8.8, 10.3], "HSE06-D3(BJ)": [7.0, 9.3, 10.8], "ωB97M-V": [7.5, 9.7, 11.1], "spread": [2.4, 1.8]}}}, "fastest_reaction_by_r²SCAN+rVV10_at_400_C": {"equation": "N–H* + IiPr → N* and (IiPr·H)*", "doubts": ["Some of these results are doubtful; see the notes after them."], "sort": "protonation of its carbene by the face's N–H", "lengths_at_its_top_Å": {"N–H, parting": 1.39, "H–C, forming": 1.35}, "bader_charge_of_the_gas's_atoms_at_its_end_e": 0.57, "reaction_energy_eV": {"r²SCAN+rVV10": -0.82, "rev-vdW-DF2": -0.75, "optB88-vdW": -1.01, "HSE06-D3(BJ)": -0.86}, "vibrations": "calculated", "log10_prefactor_per_second_at_400_C": 12.3, "notes_on_the_results": {"doubts": ["By r²SCAN+rVV10 at 400 °C its product mostly falls back, so its rate rests on the assumed further step, and would be higher if that is quicker."]}}}}, "inhibitor_layers": {"W(110)": {"form": "a layer of C₉H₁₅N₂ from IiPr, held by C–W and N–W bonds (IiPr → C₉H₁₅N₂* + ½ H₂)", "molecules_in_the_cell": 2, "height_Å": 4.9, "bonds_to_the_face": {"N–W": {"for_each_molecule": 2.0, "mean_Å": 2.13}, "C–W": {"for_each_molecule": 8.0, "mean_Å": 2.37}}, "share_of_the_face_hidden_from_above": 0.71, "widest_opening_from_above_Å": 3.4, "widest_opening_with_one_missing_Å": 6.7, "energy_of_adding_the_first_eV": {"r²SCAN+rVV10": -3.84, "rev-vdW-DF2": -3.42, "optB88-vdW": -3.24, "spread": "0.60 eV (16%)"}}, "Si₃N₄": {"no_layer": "No layer was built, since by r²SCAN+rVV10 the whole molecule leaves within a second even at 100 °C, and no reaction that was found would leave a lasting product within an hour at 1 kPa and up to 400 °C."}}, "precursor_on_a_full_layer": {"W(110)": {"cell": "1.48 nm², with 136 atoms in the slab and its layer, 2×2 k-points and a cutoff of 510 eV", "doubts": ["Some of these results are doubtful; see the notes after them."], "not_searched": ["No further reaction was searched, since in the learned potential the precursor reacts freely with the face itself."], "whole_molecule": {"held_by": "bonding of its Mo to the face's W and bonding of its Cl to the face's W", "shortest_distances_Å": {"its Cl to the face's W": 2.44, "its Mo to the face's W": 2.64}, "height_of_its_Mo_above_the_undisturbed_layer's_highest_heavy_atom_Å": -2.5, "bader_charge_of_the_bound_molecule_e": -2.12, "binding_energy_eV": {"r²SCAN+rVV10": -6.12, "rev-vdW-DF2": -5.68, "optB88-vdW": -5.67, "spread": "0.45 eV (7%)"}, "vibrations": "estimated", "desorption": {"log10_prefactor_per_second_at_400_C": 18.7, "log10_rate_constant_per_second": {"r²SCAN+rVV10": [-39.5, -26.6, -18.3], "rev-vdW-DF2": [-35.3, -23.2, -15.6], "optB88-vdW": [-35.2, -23.2, -15.6], "spread": [4.3, 3.4, 2.7]}}}, "fastest_reaction_by_r²SCAN+rVV10_at_400_C": {"equation": "MoCl₅ → MoCl₄* + Cl*, where the product has changes beyond this equation (1 more Cl parted from the Mo)", "doubts": ["Some of these results are doubtful; see the notes after them."], "sort": "scission of its Mo–Cl bond", "lengths_at_its_top_Å": {"Mo–Cl, parting": 2.74}, "reaction_energy_eV": {"r²SCAN+rVV10": -6.72, "rev-vdW-DF2": -6.15, "optB88-vdW": -6.02, "spread": "0.70 eV (10%)"}, "vibrations": "from the clean face and estimated", "log10_prefactor_per_second_at_400_C": 13.2, "notes_on_the_results": {"doubts": ["Its saddle wasn't followed down to the reactants and the products.", "The search moved inhibitors by up to 1.6 Å across the face, and the energies include that. No barrier to those moves was calculated, so the layer may block more than this shows.", "Other bonds changed too, or an inhibitor was pushed up, and the energies include that."]}}, "notes_on_the_results": {"doubts": ["The search moved inhibitors by up to 1.7 Å across the face, and the energies include that. No barrier to those moves was calculated, so the layer may block more than this shows."]}}}, "precursor_on_a_layer_with_one_molecule_missing": {"W(110)": {"cell": "1.48 nm², with 110 atoms in the slab and its layer, 2×2 k-points and a cutoff of 510 eV", "not_searched": ["No further reaction was searched, since in the learned potential the precursor reacts freely with the face itself."], "whole_molecule": "No adsorbed state in which it stays whole is given.", "other_reactions": [{"equation": "MoCl₅ → its products* (Mo–Cl parted)", "doubts": ["Some of these results are doubtful; see the notes after them."], "r²SCAN+rVV10": {"reaction_energy_eV": -6.99}, "notes_on_the_results": {"doubts": ["No barrier was found.", "That nothing hinders its way from the gas is the learned potential's finding alone."]}}], "notes_on_the_results": {"doubts": ["No sound bound state of the whole precursor was found, but a pose reacted as DFT relaxed it."]}}}, "comparison": {"about": "These are calculated steps on ideal slabs, and no forecast of whether or where a film grows, even where the methods agree. A rule that we built on such steps called 22 of 50 published cases of selective deposition rightly (44%), where always saying “no selectivity” gets 25. What follows comes from the same states as the rates above. The precursor's uptake is how often an empty site gains it for at least a second. Where the bound molecule stays that long, every collision is assumed to count, less any that a calculated saddle before that state turns back. Otherwise it's the collisions times the chance of its likeliest reaction that leaves its central atom there. It has a range where a product can fall back or carry that atom off, or where the whole molecule, if it ignored its neighbours, would fill most sites but leaves within a second, as the further step that uses that state up takes a second or no time. Where r²SCAN+rVV10 has a by-product leave within that second, its calculated exit is the further step, and gives no range. By our own criterion the inhibitor stays where a lone molecule takes the layer's form within 100 s at 100 Pa, and then can't return to the gas within a second. A form that loses an H to a metal, or an acidic one to a bare metallic nitride's N or a metal's adsorbed O (whose hop to the metal is assumed), stays instead unless it's over 0.2 eV uphill in free energy, with that H adsorbed or gone as H₂ at 0.1 Pa, and always where we lack the H's energy. The layer is then taken to be complete, unless heat removes one of its molecules, or takes one over the top of a scission on a metal (other than a β hydrogen's), within a second, which may only thin it, and the precursor then has no rate. Nor has it where a form that wouldn't last crosses such a top, or loses one of two fragments other than H, sooner than it returns to the gas. Otherwise, where no form stays the surface is taken to be clean, though a few molecules may still break there, and where only another form does, whose layer wasn't calculated, the precursor has no rate. A layer is full by our own cut-off on what a further molecule gains, and a missing molecule's site is as it was before the inhibitor came. Further bonds, cross-links and reactions of a molecule's leftover ligands are left out, and only a few sorts of loss were searched. A form that has given off a by-product is assumed not to return, though on a hydroxylated oxide it might, by taking a neighbouring OH's proton.", "the_inhibitor's_fate": {"W(110)": {"note": "These leave out its decomposition, which has no calculated rate.", "r²SCAN+rVV10": ["stays unless it decomposes", "stays unless it decomposes", "stays unless it decomposes"], "rev-vdW-DF2": ["stays unless it decomposes", "stays unless it decomposes", "stays unless it decomposes"], "optB88-vdW": ["stays unless it decomposes", "stays unless it decomposes", "stays unless it decomposes"]}, "Si₃N₄": {"r²SCAN+rVV10": ["doesn't stay", "doesn't stay", "doesn't stay"], "rev-vdW-DF2": ["doesn't stay", "doesn't stay", "doesn't stay"], "optB88-vdW": ["doesn't stay", "doesn't stay", "doesn't stay"], "HSE06-D3(BJ)": ["doesn't stay", "doesn't stay", "doesn't stay"], "ωB97M-V": ["doesn't stay", "doesn't stay", "doesn't stay"]}}, "log10_of_the_precursor's_uptake_on_W(110)_over_that_on_Si₃N₄": {"without the inhibitor": {"r²SCAN+rVV10": [0.0, 0.1, 0.5], "rev-vdW-DF2": [0.0, 0.5, "0.4 to 1.4"], "optB88-vdW": [0.0, 0.0]}}, "at_400_C": {"the inhibitor": "By r²SCAN+rVV10, on W(110) the inhibitor stays unless it decomposes, and on Si₃N₄ it doesn't stay. On W(110) one more molecule would still lower the free energy, by about 0.5 eV, so a real layer may be denser, and may block better. On W(110) no rate is given for the layer's loss by heat or H₂.", "without the inhibitor": "By r²SCAN+rVV10, on W(110) the precursor binds by 6.8 eV and stays, and is assumed to be taken up at every collision, which is an upper limit, as any barrier on its way in is left out. On Si₃N₄ the precursor is taken up by reacting (N–H* + MoCl₅ → N–MoCl₄* + HCl), at about 10^4 s⁻¹. On Si₃N₄ that uptake is an empty site's, but most sites hold the whole molecule, and so react at about 10^2 s⁻¹. Its calculated uptake is within tenfold on the two by all 3 methods. It's over 1 s⁻¹ on both by all 3 methods."}}, "run_times": {"about": "Measured hours of all the calculations that this pair draws on, most of which other records share. A card is a GPU.", "programs": ["dft", "dft", "PET-MAD-S 1.6.0", "dft-python", "simple-dftd3 1.7"], "r²SCAN+rVV10": {"core_hours": 891.84}, "rev-vdW-DF2": {"core_hours": 69.03}, "optB88-vdW": {"core_hours": 81.92}, "HSE06-D3(BJ)": {"core_hours": 12.93, "card_hours": 0.06}, "ωB97M-V": {"core_hours": 44.16, "card_hours": 0.01}, "searches, and other runs": {"core_hours": 200.4, "card_hours": 0.11}}}